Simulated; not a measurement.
{"formula": "InP", "space_group": "F-43m", "property": "point defect", "of": {"defect": "Si on P's site"}, "method": {"name": "r²SCAN+rVV10 supercell at one k-point, searched from several starting structures in PBEsol, corrected for its size, and set against HSE06's band edges, with the energies of the states that are stable or nearly so from a larger supercell of 128 atoms", "program": "VASP 6.6.1, with our DFT code for the band edges and the permittivity, and pydefect 0.10.1 for the correction", "known_error": "Twenty-four acceptors' levels were 0.26 eV from measured ones on average, and mostly too deep; formation energies were 0.5 eV off for Schottky and Frenkel pairs, nearly all in halides, and a like calculation of neutral oxygen vacancies was 0.8 eV off; those tests had no larger supercell, with which 21 acceptors' error fell from 0.22 to 0.16 eV."}, "notes": ["Charges from +1 to −1 were calculated, in a supercell of 54 atoms whose images lie 12.5 Å apart. There, at one mean-value k-point, away from Γ, VASP relaxed seven defect structures with PBEsol, and then, with r²SCAN+rVV10, the best at each charge that the defect held. A relaxation stops, often at its first step in the second functional, once it is predicted to gain under 4 meV more in the first or 8 meV in the second, and that gain is counted. One that runs out of steps may have up to 50 meV left. The size correction (after Kumagai and Oba) uses a static permittivity of 12.5.", "Only the nearest neighbours are listed, so longer bonds may be left out."], "caution": "Some of these results are doubtful; see the notes after them.", "structure": {"cell": {"a": 5.886}, "sites": [["In", "4a", 0, 0, 0], ["P", "4c", 0.25, 0.25, 0.25]], "relaxed_in": "r²SCAN+rVV10", "starting_structure": "a measured one from the Crystallography Open Database"}, "values": {"host_band_gap_eV": 1.42, "stable_charges": [0, -1], "transition_levels": [{"charges": "0/-1", "above_valence_band_eV": 0.19, "below_conduction_band_eV": 1.22}], "formation_energy_with_fermi_level_at_valence_band_top_eV": {"0": 1.58, "-1": 1.77}, "formation_energy_with_fermi_level_in_mid_gap_eV": 1.07, "growth_for_these_energies": {"favours_the_defect": "most", "chemical_potentials_from_elements_at_0_K_eV": {"Si": 0.0, "P": -0.7}, "in_equilibrium_with": ["elemental In", "elemental Si"]}, "unpaired_electrons": {"0": 1, "-1": 0}}, "measured": ["Measured on InP (F-43m): defect level above the valence band 0.03 eV (for Si, acceptor).", "Measured on InP (F-43m): defect level above the valence band 31 meV (for Si, acceptor, approximate, deduced from luminescence)."], "ground_state": {"method": "r²SCAN+rVV10", "program": "our DFT code", "energy_above_hull_meV_per_atom": 0, "magnetic_order": "none"}, "notes_on_the_results": {"notes": ["Aligned by the mean electrostatic potential, HSE06's valence-band top lies 0.23 eV below r²SCAN+rVV10's, and its conduction-band bottom 0.12 eV above r²SCAN+rVV10's, whose gap is 1.06 eV with the supercell's settings. Unless it is said below, a deep level stays put while those edges move, so its depth changes by that edge's shift.", "With r²SCAN+rVV10, VASP also relaxed the states that are stable or nearly so in a larger supercell, of 128 atoms whose images lie 16.6 Å apart, and corrected them likewise. That changed their energies by +0.07 eV at +1, +0.07 eV at 0 and −0.02 eV at −1. The results include those changes, while the structures, the relaxation that follows a capture and any other state's energy are the first cell's. Counting from the valence-band top, the first cell alone gave (0/−1) at 0.28 eV.", "At a charge of 0 the hole has a wide orbital made of the band's own states, so that hole's energy is counted from the valence-band top, and moves with it from r²SCAN to HSE06.", "At a charge of −1, it has 4 In at 2.52 Å, where P had 4 In at 2.55 Å. At a charge of 0, with one unpaired electron and 47% of the atoms' spin on one Si, two P and two In, it has 4 In at 2.52 to 2.56 Å, where P had 4 In at 2.55 Å.", "The following capture's numbers are only for information, and aren't settled, since a carrier has a wide orbital, which so small a cell confines. At a charge of 0 the defect can capture an electron from the conduction-band bottom, which frees 1.22 eV. The atoms then move, by 1.1 amu^½ Å in mass-weighted distance, and give 0.09 eV to phonons, so the emission peaks at 1.13 eV. Of that relaxation, 0.04 eV is the correction for the cell's size, mostly for the ions' polarisation beyond it. The motion and its forces are only those within the cell. They relax too little within the cell for the phonons' energy to be told from noise, but by a classical estimate the band is 0.16 eV wide at half its height at 300 K. As it came, that energy is 31 meV, for a Huang–Rhys factor of 3.0, which is only for information. The two states' parabolas cross 3.5 eV up, which is the classical barrier to capture without light. Any error in HSE06's gap passes into these energies.", "These further numbers aren't settled. At a charge of 0 the search for a trapped hole found one that is bound by 0.47 eV, but only 16% of it lies on its leading atom. The distortion that traps the hole costs 0.16 eV, so that its light would peak at 0.79 eV.", "With the Fermi level at the valence-band top, the formation energy is 1.62 eV at a charge of +1. By these runs that charge is never stable, and in a larger cell the defect may not keep it.", "The remaining notes are on the crystal's structure and ground state.", "At its size, the gap in r²SCAN+rVV10 is typically 20 to 40% too narrow, by our tests, and can be under half the real one."]}, "run_times": {"this_property": ["Our DFT code, r²SCAN single point, 2 runs (2 atoms): 2 s (6×6×6 k-mesh) and 3 s (9×9×9 k-mesh) on 4 vCPUs (Intel Xeon).", "Our DFT code, r²SCAN single point with band energies, 3 runs (2 atoms): from 4 s (7×7×7 k-mesh, bands at 4 k-points) to 7 s (6×6×6 k-mesh, bands at 45 k-points) on 4 vCPUs, summing to 17 s.", "Our DFT code, HSE06 single point with band energies (2 atoms, 7×7×7 k-mesh, bands at 2 k-points): 11 s on 16 vCPUs (AMD EPYC).", "Our DFT code, r²SCAN DFPT Γ-point phonons, permittivity and Born charges with their ground state (2 atoms, 432 k-points, 2,000-point k-mesh for the density and further k-points of its own for the field's response): 14 s on 4 vCPUs (AMD EPYC).", "pydefect, finite-size charge corrections, 16 runs: 2 to 3 s each on 4 vCPUs (Intel Xeon), summing to 34 s.", "Its runs, timed or not, include those on the perfect crystal, and any on an element, but not those behind its hull of competing phases."]}}